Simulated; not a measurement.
{"what": "The passage of one V atom through graphene with a six-atom hole (one ring).", "series": ["Metals through graphene with a six-atom hole (one ring) (the metal changes)", "V through openings in graphene (the opening changes)", "V through sheets with a six-atom hole (one ring) (the sheet changes)"], "method": "Plane-wave PAW DFT in our DFT code, with a smooth cutoff about 390 eV, Gaussian smearing of 0.05 eV, a dipole correction and a search for lower electronic states at each minimum and top. Structures, and every value that names no other method, are from r²SCAN+rVV10 on a shifted 2×2 k-mesh, at its own lattice constant. The values of HSE06+rVV10, rev-vdW-DF2, RPBE are single points at those structures, and not their own minima or saddles. HSE06's rVV10 has our DFT code's own fitted damping. RPBE has no dispersion. Each value under energies includes the change that r²SCAN+rVV10 gave on a shifted 4×4 k-mesh. The periodic cell is neutral, with one guest, and the sheet free-standing, with no substrate, metal film or field. Energies are static, with no zero-point or thermal terms, and with collinear spin and no spin–orbit coupling.", "search": "The learned potential PET-MAD-S 1.6 proposed the structures: it dropped the atom on up to ten spots of each face (or of one, where they're alike) and put it at 16 random places in the sheet, all within 3.4 Å of the defect's middle. The minima and tops given here were then relaxed in r²SCAN+rVV10, with every atom free and the cell fixed, the tops by a climbing elastic band. The atom was also dropped into the widest channel in r²SCAN+rVV10 itself. The path is the lowest over all those hops, which may be joined through copies by symmetry. Hops that looked far lower than the highest weren't climbed. No path was tried on which the atom stays behind in place of one of the sheet's, so a lower route may exist. The landings and the path were chosen on the coarser k-mesh. In choosing the deepest minimum, one more within 0.15 eV of the lowest was also compared on the finer one.", "lab_check": "The barriers are unchecked, as we found no measured one for a metal's passage through a known opening. Against related measurements, mostly on supported sheets or bulk crystals, r²SCAN+rVV10 missed two of our marks. Taking a top under the free atom's energy plus 0.3 eV as passable, it gave 4 of 5 reported outcomes (3 of them inferred with DFT's help), but not the only one that was blocked, Au at bilayer silica. For K on graphene it gave a binding 46% (0.46 eV) stronger, and a height just over 7% lower, than those on graphite, against marks of 25% and 7%. It met our marks on 6 bond lengths in graphene's holes (1.2% off on average; 4 are EXAFS fits of N-doped carbon powders) and on adatoms' sites and magnetism (5 of 6 right, but not Co's site).", "known_errors": "The search can miss a lower path or minimum. A second one, with other random starts and twice the effort, moved 5 of 58 random cases' barriers by over 0.1 eV: one down by 0.4 eV (53%), and four up by 8 to 14%. Another learned potential led DFT to a barrier over 0.1 eV lower in 2 of 27 (by 4 to 5%), and to such a deeper minimum in 1 of 28 (by 7% of its binding). Cells about twice as large moved 10 barriers by 0.05 eV on average (1.5% of their mean, but 45% of the smallest), and their binding energies by up to 7%, though the cases that depend most on the k-mesh weren't among them. In 4 cases VASP, on the same structures, differed by up to 0.02 eV in the barrier (at most 8%) and up to 0.13 eV in the binding energy (29% of that one).", "definitions": "A minimum counts if the guest has pulled none of the sheet's atoms from its place and lies within 4.2 Å of the defect's axis, or else only where no other was found. A landing is the lowest such one that an atom dropped from that side relaxed into, which can lie within the sheet, or at which the proposed paths stopped at over 0.5 Å from the middle on that side, if the way from there has the same top. A barrier is the path's top over that landing, so it leaves out the energy to get away again afterwards. The binding energy is the free atom's and the empty sheet's, less that of the deepest minimum that counts, which needn't lie on the path. A height is over the sheet's middle plane, as that lies about the atom. The solid metal is bcc V.", "empty_sheet": {"cell": "C66", "unstrained_lattice_constant_A": 2.455, "faces_are_alike": true, "widest_straight_channel_radius_to_the_nuclei_A": 2.92, "buckling_A": 0.0, "cell_moment_muB": {"r²SCAN+rVV10": 0.0, "HSE06+rVV10": 0.0, "rev-vdW-DF2": 0.0, "RPBE": 0.0}, "work_function_of_the_upper_face_eV": 4.36, "about": "This is the lowest form that was found from starts near the plain cut. One whose atoms have hopped to other sites could be lower.", "largest_move_as_the_opening_relaxed_A": 0.09}, "free_atom_moment_muB": {"r²SCAN+rVV10": 5.0, "HSE06+rVV10": 5.0, "rev-vdW-DF2": 5.0, "RPBE": 5.0}, "outcome": "From above the atom relaxes as far as it does from below, so no barrier was found on the way in. What holds it back is the depth of its minimum. In r²SCAN+rVV10 the opening holds the atom 6.1 eV more tightly than the perfect sheet does, so getting away costs more than passing.", "energies": {"barrier_from_above_eV": {"r²SCAN+rVV10": 0.0}, "binding_energy_eV": {"r²SCAN+rVV10": 7.14, "HSE06+rVV10": 7.08, "rev-vdW-DF2": 8.19, "RPBE": 7.58}, "deepest_minimum_over_the_solid_metal_eV": {"r²SCAN+rVV10": -2.23}, "deepest_minimum_over_an_adatom_on_the_perfect_sheet_eV": {"r²SCAN+rVV10": -6.06, "HSE06+rVV10": -6.32, "rev-vdW-DF2": -6.92, "RPBE": -6.92}}, "agreement": {"binding_energy": "The 4 functionals span 1.11 eV (16% of r²SCAN+rVV10's value), and agree on the sign."}, "landing_from_above": {"height_A": 0.0, "nearest_neighbours_A": {"C": [2.15, 2.16]}, "guest_hirshfeld_moment_muB": 2.31, "guest_bader_charge_e": 1.44, "largest_move_of_a_sheet_atom_A": 0.2, "cell_moment_muB": {"r²SCAN+rVV10": 1.98, "HSE06+rVV10": 1.99, "rev-vdW-DF2": 1.74, "RPBE": 1.91}, "about_the_moments": "On the finer k-mesh r²SCAN+rVV10 gives the cell 1.75 μB, so these moments, and the splitting of any levels, come partly from the coarser one.", "work_function_of_the_upper_face_eV": 4.86}, "structures": {"about": "Cartesian positions in Å, from r²SCAN+rVV10, of the guest and of 24 of the sheet's atoms about its way.", "cell": [[14.728, 0.0, 0.0], [-7.364, 12.755, 0.0], [0.0, 0.0, 14.0]], "empty": ["C -1.22 3.55 0.00", "C 0.00 2.92 0.00", "C -1.23 4.97 0.00", "C 2.46 -2.83 0.00", "C 2.53 -1.46 0.00", "C 2.53 1.46 0.00", "C 3.68 0.71 0.00", "C 1.22 3.55 0.00", "C 2.46 2.83 0.00", "C 1.23 4.97 0.00", "C 3.68 -0.71 0.00", "C 3.69 3.55 0.00", "C -4.92 -1.42 0.00", "C -4.92 1.42 0.00", "C -3.68 0.71 0.00", "C -2.46 -2.83 0.00", "C -1.22 -3.55 0.00", "C -3.68 -0.71 0.00", "C -2.53 -1.46 0.00", "C -2.53 1.46 0.00", "C -3.69 3.55 0.00", "C -2.46 2.83 0.00", "C 0.00 -2.92 0.00", "C 1.22 -3.55 0.00"], "landing_from_above": ["V -0.36 0.67 0.00", "C -1.23 3.56 0.00", "C -0.06 2.79 0.00", "C -1.23 4.97 0.00", "C 2.46 -2.84 0.00", "C 2.51 -1.47 0.00", "C 2.35 1.38 0.00", "C 3.61 0.72 0.00", "C 1.17 3.51 0.00", "C 2.41 2.78 0.00", "C 1.21 4.94 0.00", "C 3.66 -0.71 0.00", "C 3.65 3.52 0.00", "C -4.87 -1.40 0.00", "C -4.88 1.43 0.00", "C -3.62 0.74 0.01", "C -2.43 -2.77 0.00", "C -1.22 -3.53 0.00", "C -3.61 -0.70 0.00", "C -2.37 -1.36 0.00", "C -2.38 1.44 0.01", "C -3.69 3.55 0.00", "C -2.46 2.84 0.00", "C 0.01 -2.92 0.00", "C 1.23 -3.55 0.00"]}, "run_times": ["relaxation with r²SCAN+rVV10 in our DFT code (2 atoms): 4 s on 8 vCPUs (AMD EPYC).", "starting structures, relaxed by the learned potential PET-MAD-S 1.6 (66 atoms): 50 s on 4 vCPUs (AMD EPYC).", "r²SCAN+rVV10 relaxations in our DFT code, with searches for lower electronic states, 22 runs (66 to 67 atoms): 79 to 1,118 s each on 16 vCPUs (AMD EPYC, AMD EPYC 9755, Intel Xeon).", "a search for resting places and paths, by the learned potential PET-MAD-S 1.6 (67 atoms): 86 s on 8 vCPUs (Intel Xeon).", "single points in our DFT code, with searches for lower electronic states, by r²SCAN+rVV10, rev-vdW-DF2, RPBE, 4 runs (1 to 67 atoms): 229 to 1,676 s each on 16 vCPUs (AMD EPYC, AMD EPYC 9755, Intel Xeon).", "HSE06+rVV10 single point in our DFT code, started from r²SCAN+rVV10's, with searches for lower electronic states (67 atoms): 2,439 s on 16 vCPUs (AMD EPYC 9755).", "HSE06+rVV10 single point in our DFT code, started from r²SCAN+rVV10's, with searches for lower electronic states, 2 runs (1 to 66 atoms): 19 to 26 s each on one H200.", "r²SCAN+rVV10 relaxation of the solid metal in our DFT code (1 atoms): 21 s on 8 vCPUs (AMD EPYC)."]}